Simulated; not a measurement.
{"formula": "YTi2Pd9", "space_group": "P4/mmm", "property": "Bader charges", "method": {"name": "r²SCAN, with Bader's analysis of the density", "program": "our DFT code", "known_error": "In our tests on over 100 crystals, our DFT code's and VASP's mean charges of an element differed by 0.01 e in the median, and by about 0.3 e at most, in perchlorates, where our DFT code's match a calculation with all the electrons."}, "notes": ["Sites are numbered by element in the order of the structure's list, and are given only where an element's atoms differ by 0.05 e or more.", "A Bader charge is not an oxidation state: in a salt it's usually smaller, and in an alloy it also counts how the atoms share the space.", "Our own script averages the atoms' charges, and gives any maximum of the density on a bond between two like atoms of a non-metal or metalloid to those atoms.", "Electrons between the atoms, as in an electride, count as an atom's unless the density has a maximum there."], "structure": {"cell": {"a": 3.966, "c": 11.852}, "sites": [["Y", "1a", 0, 0, 0], ["Ti", "2g", 0, 0, 0.3362], ["Pd", "1c", 0.5, 0.5, 0], ["Pd", "2e", 0, 0.5, 0.5], ["Pd", "2h", 0.5, 0.5, 0.3401], ["Pd", "4i", 0, 0.5, 0.1814]], "relaxed_in": "r²SCAN", "starting_structure": "a calculated one from the Alexandria database"}, "values": {"mean_charges_e": {"Y": 1.71, "Ti": 1.58, "Pd": -0.54}, "charges_of_unlike_sites_e": {"Pd1": -0.65, "Pd2": -0.53, "Pd3": -0.48, "Pd4": -0.56}, "mean_basin_volumes_Å3": {"Y": 13.0, "Ti": 9.7, "Pd": 17.1}}, "ground_state": {"method": "r²SCAN", "program": "our DFT code", "energy_above_hull_meV_per_atom": 0, "magnetic_order": "none"}, "run_times": {"this_property": ["Our DFT code, r²SCAN single point with Bader charges (12 atoms, 486 k-points): 34 s on 4 vCPUs (AMD EPYC)."]}}